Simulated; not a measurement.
{"step": "CH3C* → CH3* + C*", "face": "Al₃Ti(110)", "about": "Part of a network of reactions for the thermal atomic layer deposition of Al3Ti on itself. The slab was cut from the crystal at rev-vdW-DF2's lattice (a = 3.833, c = 8.610 Å), and is 8.1 Å thick, with its lowest 57% of atoms held and Al outermost. In rev-vdW-DF2 it had the lowest surface energy of 23 endings of 9 low-index faces that aren't polar, each in its smallest cell, at chemical potentials midway between those of the film's equilibria with its two neighbouring solids. In rev-vdW-DF2's tests of this slab with Cl, CO and an adatom, a finer k-mesh than the energies' moved an energy of adsorption by up to 0.03 eV (1.9%), a wider cell (where the site was the same) by 0.007 eV (0.5%), and more held layers by 0.07 eV (4.5%), where the percentages are of those energies' mean size.", "method": "Plane-wave PAW DFT in our DFT code. rev-vdW-DF2 made the structures and vibrations, from starts that learned potentials proposed, and r²SCAN+rVV10, optB88-vdW and RPBE are single points on those structures. optB88-vdW is close kin to rev-vdW-DF2, so their agreement shows little, and RPBE has no dispersion, so it binds large fragments too weakly. A star marks what is adsorbed. Each fragment is alone in its cell on a clean face, where a film that grows is crowded and rough. Energies are electronic, with no zero-point energy unless they say so. The slab is Al66Ti18, with its lowest 48 atoms held, in a cell of 1.40 nm² by 25 Å, with a dipole correction. Its k-mesh is 2×2 shifted for structures and 3×3 shifted for energies, which are extrapolated from a Gaussian smearing of 0.2 eV. Each energy had a search for lower electronic states. rev-vdW-DF2's also tested for a magnet, and the other methods have spin only where it found one. Wavenumbers are with the slab held still, so by the reduced mass the stretch of a bond to one of its atoms is too low, by up to about half where that atom is much the lighter. Reactants and products are each at their lowest found, and apart, from runs that aren't among those timed here. Atoms count as bonded within 1.22 times the sum of their covalent radii plus 0.1 Å, and hollows of different stacking aren't told apart.", "search": "The learned potential PET-MAD began 18 scans and 40 guesses with the bonds half made, and refined the lowest, which it also tried at 24 other places. Another learned potential climbed from 32 copies of the lowest tops. DFT tried 2 of the lowest paths, and a lower one may exist. Moves between sites and conformers are taken to be faster than the step. One calculator jumped between all these structures, which is the likely cause of any warning on its trajectory's energy.", "known_errors": ["Against 15 barriers of small molecules on Ru, Rh, Ir and NiAl, derived from measurements (three are those of functionals that match molecular beams, one of them RPBE), the mean absolute error was 0.41 eV (46% of the mean size) in rev-vdW-DF2, 0.50 (55%) in r²SCAN+rVV10, 0.35 (39%) in optB88-vdW and 0.16 (18%) in RPBE. On average rev-vdW-DF2 put the 7 from the gas 0.56 eV (77%) too low, the 5 splittings on the surface 0.29 eV (31%) too low and the 3 recombinations 0.28 eV (22%) too high. In rev-vdW-DF2, 29 differences between them of over 0.2 eV (0.87 on average) were 58% off, and 86% had the right sign. So rev-vdW-DF2 missed our pass mark (0.2 eV and 25%, with differences under 50% off and 85% right in sign). RPBE met it. Trends between faces are barely tested. No measured case had a halogen, a precursor or a large ligand, or was on Mo or a silicide.", "A random 162 steps were searched again on PET-MAD alone, about three times as hard and from another seed. In rev-vdW-DF2 its top was over 0.1 eV lower (about 14% of a typical barrier) in 24, and that much higher in 11. Only 10 of the lower ones were converged saddles that lead to the products, and those were at most 0.5 eV lower.", "As a test of the program alone, VASP made r²SCAN+rVV10 single points on the same structures for 1099 steps of smaller fragments without spin. Its barriers differed from our DFT code's by a mean 0.004 eV (0.6% of their mean size), and by at most 0.03."], "outcome": "The top is a saddle that was converged on DFT's forces, with a negative curvature along its mode. DFT relaxations from its two sides gave the structures before and after it. Those could stop at 0.05 eV/Å, so either may be a shelf and no true minimum.", "top_above_the_reactants_eV": {"rev-vdW-DF2": 1.78, "r²SCAN+rVV10": 1.83, "optB88-vdW": 1.78, "RPBE": 1.83, "range": "0.05 eV, 3% of their mean size (0.05 eV without RPBE)"}, "reaction_energy_eV": {"rev-vdW-DF2": 0.75, "r²SCAN+rVV10": 0.74, "optB88-vdW": 0.69, "RPBE": 0.69, "range": "0.06 eV, 8% of their mean size (0.06 eV without RPBE)", "signs": "agree"}, "rates": {"about": "By transition-state theory, at kT/h over the highest in free energy of the top and the two sides, with no tunnelling, diffusion or count of equivalent paths. Where two fragments meet, a constant is per site, and is to be multiplied by both coverages. The adsorbate's atoms vibrate harmonically on a rigid slab, with imaginary modes and those under 50 cm⁻¹ raised to that, which understates the entropy of what is loosely bound.", "°C": [200, 300, 400], "forward": {"rev-vdW-DF2_zero_point_change_to_the_top_eV": -0.09, "rev-vdW-DF2_prefactor_over_the_top_at_300_°C_per_s": "7.5e+12", "log10_rate_constant_per_s": {"rev-vdW-DF2": [-5.2, -2.0, 0.2], "r²SCAN+rVV10": [-5.8, -2.5, -0.2], "optB88-vdW": [-5.2, -2.0, 0.2], "RPBE": [-5.8, -2.5, -0.1], "range": [0.6, 0.5, 0.4], "range_without_RPBE": [0.6, 0.5, 0.4]}}, "backward": {"rev-vdW-DF2_zero_point_change_to_the_top_eV": -0.01, "rev-vdW-DF2_prefactor_over_the_top_at_300_°C_per_s": "7.1e+11", "log10_rate_constant_per_s": {"rev-vdW-DF2": [1.0, 2.9, 4.2], "r²SCAN+rVV10": [0.3, 2.3, 3.8], "optB88-vdW": [0.3, 2.3, 3.7], "RPBE": [-0.2, 1.9, 3.4], "range": [1.2, 1.0, 0.8], "range_without_RPBE": [0.7, 0.6, 0.5]}}}, "in_rev-vdW-DF2": {"apart": {"CH3C*": "C to 2 Al and 1 Ti", "CH3*": "C to 1 Al", "C*": "C to 3 Al and 1 Ti"}, "along_the_path": {"before": {"eV_against_the_top_on_the_structures_mesh": -1.67, "parting_C1–C2_Å": 1.53, "bonded": "C to 3 Al and 1 Ti"}, "top": {"eV_against_the_top_on_the_structures_mesh": 0.0, "parting_C1–C2_Å": 2.19, "bonded": "C to 3 Al and 1 Ti; C to 1 Al"}, "after": {"eV_against_the_top_on_the_structures_mesh": -1.25, "parting_C1–C2_Å": 3.44, "bonded": "C to 3 Al and 1 Ti; C to 1 Al"}}, "at_the_top": {"bonds_to_the_slab_Å": {"C1–Ti(s)": [2.0], "C1–Al(s)": [2.01, 2.02, 2.06], "C2–Al(s)": [2.2]}, "own_bonds_Å": {"C2–H3": 1.11, "C2–H4": 1.09, "C2–H5": 1.09}, "bader_charge_e": -2.48, "bader_charges_e": {"C1": -2.13, "C2": -0.41, "H3": 0.01, "H4": 0.03, "H5": 0.02}, "work_function_eV": {"clean": 4.3, "with_it": 4.18}, "d_band_centre_of_the_bonded_atoms_when_clean_eV": 1.23, "largest_move_of_a_slab_atom_Å": 0.26, "wavenumbers_cm-1": "540i 116 193 282 323 444 550 662 715 1100 1360 1388 2855 3015 3088", "structure_Å": "C1 0.00 0.00 0.14; C2 -0.25 -0.97 2.09; H3 -0.11 -1.96 2.58; H4 0.53 -0.30 2.45; H5 -1.26 -0.60 2.30; Ti(s) 1.39 -0.09 -1.29; Al(s) -1.46 -0.07 -1.24; Al(s) 0.03 -2.06 0.20; Al(s) 0.03 2.01 0.12"}}, "notes_on_the_results": {"doubts": ["The minimum just after the top lies 0.22 eV below the products apart, so the way back from there is that much higher."]}, "run_times": ["a search for a fragment's poses with the learned potential PET-MAD (89 atoms): 131 s on 16 vCPUs (AMD EPYC).", "a search for a step's saddles with the learned potential PET-MAD (89 atoms): 771 s on 16 vCPUs (AMD EPYC).", "rev-vdW-DF2 search for a saddle and its ends in our DFT code, with the learned potential PET-MAD choosing the steps (89 atoms): 1,043 s on 16 vCPUs (Intel Xeon).", "rev-vdW-DF2 relaxation of a slab in our DFT code (84 atoms): 22 s on 16 vCPUs (AMD EPYC).", "rev-vdW-DF2 single point on a slab in our DFT code, with a search for lower electronic states, 3 runs (84 to 89 atoms): 16 to 228 s each on 16 vCPUs (AMD EPYC).", "r²SCAN+rVV10 single point on a slab in our DFT code, with a search for lower electronic states, 2 runs (84 to 89 atoms): 80 to 87 s each on 16 vCPUs (AMD EPYC).", "optB88-vdW single point on a slab in our DFT code, with a search for lower electronic states, 2 runs (84 to 89 atoms): 23 to 40 s each on 16 vCPUs (AMD EPYC).", "RPBE single point on a slab in our DFT code, with a search for lower electronic states, 2 runs (84 to 89 atoms): 21 to 47 s each on 16 vCPUs (AMD EPYC, Intel Xeon).", "searches for saddles and their ends with a learned potential, and not DFT (89 atoms): 61 s on one shared H100.", "rev-vdW-DF2 force constants of an adsorbate by finite differences in our DFT code (89 atoms): 331 s on 16 vCPUs (AMD EPYC)."]}